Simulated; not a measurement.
{"formula": "Cs3LiCu2Br8", "space_group": "C2/m", "property": "orbital make-up of the electronic states", "method": {"name": "r²SCAN+U+rVV10 (U = 3 eV on Cu), with Löwdin's projections of the states", "program": "our DFT code", "known_error": "In our tests on eleven compounds of Cr to Ni, VASP's U, which acts on other orbitals than our DFT code's, gave the d states 1 to 9 points more of the valence edge, in one made the lowest empty state another band's, and moved the d states' centre up by up to 0.4 eV and the anion's p down by up to 0.6 in the five where those were compared, while another choice of orbitals often changes a share by 10 to 60% of itself."}, "notes": ["Our DFT code projects the states on free atoms' orbitals, made orthogonal by Löwdin's method, and our own script averages over energy, so counts and shares are approximate.", "A shell's centre is the mean energy of the middle 80% of its filled states, over all its element's atoms, and its marks are the means around their 10% and 90% points. Its count includes its share of the bonds, so a formally empty shell has one too.", "Energies are from the valence-band top, and states are counted down to −12 eV, or −17 for Cs 5p and Br 4p. A shell may have gaps between its marks, so its centre is a mean and needn't be a level. Weight in a distant band can pull a mark far out, and the centre too.", "The U lowers the filled states of the shell that it acts on and raises the empty ones, so these figures depend on its size.", "The shares of the highest filled and the lowest empty state are means over any states that are degenerate with them. Those within 0.3 eV can differ, since a flatter band nearby can outweigh that state.", "The rest of the states lies in shells that aren't named, such as most elements' outer s, or in no orbital, as between the atoms. Most metals' empty p shells aren't projected on, so their neighbours' counts and shares take in part of that weight.", "The empty d shell of Cs isn't projected on, so the other atoms' shares take in part of that weight.", "These states are calculated without spin–orbit coupling, which would split Br 4p and Cs 5p.", "The remaining notes are on the crystal's structure and ground state.", "In our tests on five chlorides and bromides, the gap in r²SCAN with a U was up to 1.5 eV too narrow.", "r²SCAN+U+rVV10 can choose the wrong magnetic order, or give one to a crystal that really has none.", "With a U, an order of the d orbitals can distort a crystal far more than it really does."], "caution": "The crystal's structure or ground state is in some doubt; see the notes after the results.", "values": {"filled_shells": {"Cs 5p": {"electrons_per_atom": 6.0, "centre_eV": -6.85, "lower_mark_eV": -7.0, "upper_mark_eV": -6.7}, "Cu 3d": {"electrons_per_atom": 9.4, "centre_eV": -3.41, "lower_mark_eV": -4.4, "upper_mark_eV": -1.3}, "Br 4p": {"electrons_per_atom": 5.6, "centre_eV": -1.5, "lower_mark_eV": -3.6, "upper_mark_eV": -0.4}}, "shares_within_0.3_eV_of_the_valence_band_top_percent": {"Br 4p": 85, "Cu 3d": 13, "the rest": 1}, "shares_within_0.3_eV_of_the_conduction_band_bottom_percent": {"Br 4p": 52, "Cu 3d": 45, "the rest": 3}, "shares_of_the_highest_filled_state_percent": {"Br 4p": 84, "Cu 3d": 15, "the rest": 1}, "shares_of_the_lowest_empty_state_percent": {"Cu 3d": 49, "Br 4p": 44, "the rest": 6}}, "structure": {"cell": {"a": 12.648, "b": 7.626, "c": 9.737, "beta": 95.52}, "sites": [["Cs", "2a", 0, 0, 0], ["Cs", "4i", 0.3506, 0, 0.6356], ["Li", "2c", 0, 0, 0.5], ["Cu", "4i", 0.3189, 0, 0.2248], ["Br", "4i", 0.1599, 0, 0.3351], ["Br", "4i", 0.3443, 0, 0.9928], ["Br", "8j", 0.0964, 0.2344, 0.6863]], "relaxed_in": "r²SCAN+U+rVV10 (U = 3 eV on Cu)", "starting_structure": "a calculated one from the Alexandria database"}, "ground_state": {"method": "r²SCAN+U+rVV10", "program": "our DFT code", "energy_above_hull_meV_per_atom": 52, "magnetic_order": "antiferromagnetic"}, "notes_on_the_results": {"notes": ["The highest energy at which Cs 5p holds most of the states is −6.69 eV, and the next band begins 1.70 eV above that.", "The remaining notes are on the crystal's structure and ground state.", "The crystal's relaxation began in space group P-3m1 with 14 atoms in the primitive cell, and didn't keep that symmetry.", "The electrons with a U may settle in several states, and this is the lowest that a search found in this cell."]}, "run_times": {"this_property": ["Our DFT code, r²SCAN+U+rVV10 single point with density of states (28 atoms, 48 k-points, 320-point k-mesh for the density of states, spin-polarised): 6.5 min on 16 vCPUs (Intel Xeon)."]}}